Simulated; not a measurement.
{"formula": "Co(C4H6N8)(N3)2", "space_group": "P-1", "property": "surface energy and band edges", "of": {"face": "(0 1 0)", "terminations": ["3 N (out of CH2N4), with Co at 1.33 Å, 2 N at 2.28 Å, CH2N4 at 2.68 Å and N at 2.94 Å beneath it as cut", "2 N, with CH2N (out of CH2N4) at 0.42 Å and N at 0.66 Å beneath it as cut"]}, "method": {"name": "r²SCAN+rVV10 on a slab, with HSE06 for the band edges that are marked so", "program": "dft", "known_error": "Magnets with a gap are untested, and on ten faces of other crystals ionisation energies were on average 0.8 eV too low in r²SCAN and 0.4 eV off in HSE06, and up to 1.7 and 1.1 too low."}, "notes": ["The slab was started in the crystal's magnetic order, and no other was tried at the face.", "Layers, chains or molecules can stay where the learned potential left them, with forces under the limit, so the outer atoms' moves are unsure.", "The moments are sizes, for each element's outermost atoms, however deep those lie. Each is within a sphere whose radius is about 0.4 of its atom's shortest bond, so a change in that bond at the face changes the value by that alone.", "The cut isn't flat, but goes round some atoms.", "The cut breaks 2.2 Co–N (2.09 Å) bonds per nm², for the two new faces together.", "The slab's two sides differ, so its energy and stress are their means, and any pair of numbers is in the order of the terminations.", "The slab's atoms weren't shaken in DFT, so any distortion that orders the orbitals at the face may have been missed. In our tests with a U on six faces whose ions have a choice of orbitals, shaking lowered two surface energies, by 12 and 23%.", "The slab is bare and stoichiometric. A learned potential (PET-OMat) chose its cut and starting positions, from which r²SCAN+rVV10 relaxed it, with its middle held. A reconstruction may have been missed.", "The remaining notes are on the crystal's structure and ground state.", "r²SCAN makes azides too stable beside N₂. So an azide can seem stable though the real one would release energy by giving off N₂.", "Without a U, the gap in r²SCAN+rVV10 of a compound with moments on an open d shell can be several times too narrow.", "r²SCAN+rVV10 can choose the wrong magnetic order, or give one to a crystal that really has none."], "caution": "Some of these results are doubtful; see the notes after them.", "structure": {"cell": {"a": 5.238, "b": 5.933, "c": 8.521, "alpha": 70.73, "beta": 89.6, "gamma": 83.48}, "sites": [["Co", "1a", 0, 0, 0], ["C", "2i", 0.069, 0.3762, 0.5089], ["C", "2i", 0.0856, 0.2375, 0.2589], ["N", "2i", 0.0323, 0.7094, 0.6165], ["N", "2i", 0.0853, 0.8356, 0.8206], ["N", "2i", 0.2704, 0.2469, 0.8979], ["N", "2i", 0.2805, 0.7467, 0.6204], ["N", "2i", 0.292, 0.7667, 0.1642], ["N", "2i", 0.3096, 0.8221, 0.7439], ["N", "2i", 0.4892, 0.2354, 0.8692], ["H", "2i", 0.0376, 0.2512, 0.6314], ["H", "2i", 0.2742, 0.3823, 0.4891], ["H", "2i", 0.2866, 0.2457, 0.2315]], "relaxed_in": "r²SCAN+rVV10", "starting_structure": "a measured one from the Crystallography Open Database", "slab": {"atoms": 150, "thickness_A": 16.7, "surface_cell": {"a": 8.52, "b": 10.48, "gamma": 90.4}}}, "values": {"mean_surface_energy_J_per_m2": 0.29, "ionisation_energy_eV": [5.65, 5.26], "electron_affinity_eV": [4.36, 3.98], "ionisation_energy_hse06_eV": [6.69, 6.23], "electron_affinity_hse06_eV": [3.19, 2.74], "mean_tensile_surface_stress_averaged_over_directions_N_per_m": 0.2, "outer_atoms_move_out_from_slab_middle_A": [{"N": {"least": -0.13, "greatest": 0.01}}, {"N": -0.19}], "moment_within_spheres_of_topmost_atoms_μB": [{"Co": 2.34}, {"Co": 2.46}], "their_moment_within_spheres_in_the_crystal_μB": [{"Co": 2.46}, {"Co": 2.46}]}, "ground_state": {"method": "r²SCAN+rVV10", "program": "dft", "energy_above_hull_meV_per_atom": 369, "magnetic_order": "antiferromagnetic"}, "notes_on_the_results": {"notes": ["Relaxing moves N atoms by up to 1.2 Å, so the values are of a face that has rearranged, and may no longer end as it was cut.", "The remaining notes are on the crystal's structure and ground state.", "Its volume ends 6% smaller than in the measured structure from which it began. The calculation leaves out thermal and zero-point expansion."]}, "run_times": {"this_property": ["The learned potential PET-OMat, first guess at the structure, which DFT may not use (50 atoms): 27 s on 4 vCPUs (AMD EPYC).", "The learned potential PET-OMat, screening and relaxations of candidate slabs, 6 runs: from 11 s (at most 96 atoms) to 30 min (at most 200 atoms, 13 faces) on 16 vCPUs (AMD EPYC), summing to 57 min.", "r²SCAN+rVV10 relaxation in a fixed cell, 6 runs (spin-polarised, cell with vacuum): from 3.6 min (150 atoms, 4 k-points, 8 steps) to 6.5 min (100 atoms, 6 k-points, 22 steps) on 16 vCPUs (AMD EPYC), summing to 30 min.", "r²SCAN+rVV10 single point, 14 runs (spin-polarised): from 20 s (50 atoms, 28 k-points) to 4.8 min (250 atoms, 4 k-points, cell with vacuum) on 16 vCPUs (AMD EPYC), summing to 25 min.", "r²SCAN+rVV10 single point with band energies, 4 runs (spin-polarised): from 18 s (50 atoms, 18 k-points, bands at 1 k-point) to 5.8 min (250 atoms, 4 k-points, bands at 14 k-points, cell with vacuum) on 16 vCPUs (AMD EPYC), summing to 15 min.", "HSE06 single point with band energies (50 atoms, 18 k-points, bands at 4 k-points, spin-polarised): 2.5 min on 16 vCPUs (AMD EPYC).", "HSE06 single point, 3 runs (spin-polarised, cell with vacuum): from 4.1 min (100 atoms, 4 k-points) to 8.0 min (150 atoms, 2 k-points) on 16 vCPUs, summing to 19 min.", "Together these used 40 vCPU-hours.", "These runs were for 3 cuts of its faces together."]}}